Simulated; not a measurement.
{"formula": "Li3Sr2YbBiSb2", "space_group": "Amm2", "property": "a calculation that gave no result", "of": {"calculation": "an absorption spectrum with spin–orbit coupling", "settings": {"gap": "HSE06", "wavelength": 589, "thickness": 500}}, "method": {"name": "an absorption spectrum with spin–orbit coupling, for the crystal as relaxed in r²SCAN+rVV10", "program": "dft"}, "notes": ["The remaining notes are on the crystal's structure and ground state.", "r²SCAN binds trivalent Yb too weakly, by about 0.6 eV for each Yb atom beyond its usual error, and divalent YbCl₂ by 0.4, in our tests against measurement. It also puts Yb's filled 4f levels too high, which narrows the gap of a compound of divalent Yb or closes it.", "The ground state's two gaps alone don't show whether spin–orbit coupling has inverted the bands.", "Without spin–orbit coupling, the gap in r²SCAN+rVV10 of a compound of Pb, Bi or Po can be far wider than the real one, as it is in PbTe and Bi₂Te₃."], "structure": {"cell": {"a": 4.684, "b": 13.276, "c": 7.831}, "sites": [["Li", "2a", 0, 0, 0], ["Li", "4d", 0, 0.1177, 0.3652], ["Sr", "4e", 0.5, 0.2155, 0.024], ["Yb", "2b", 0.5, 0, 0.6635], ["Bi", "2b", 0.5, 0, 0.2535], ["Sb", "4d", 0, 0.1591, 0.7387]], "relaxed_in": "r²SCAN+rVV10", "starting_structure": "a calculated one from the Open Quantum Materials Database"}, "ground_state": {"method": "r²SCAN+rVV10", "program": "dft", "energy_above_hull_meV_per_atom": 27, "magnetic_order": "none"}, "notes_on_the_results": {"notes": ["With spin–orbit coupling r²SCAN's bands have no gap, against 0.08 eV without it, and a metal's spectrum with the coupling hasn't been set up here."]}, "run_times": {"this_calculation": ["r²SCAN single point, 3 runs (9 atoms): from 13 s (45 k-points) to 38 s (360 k-points) on 4 vCPUs (Intel Xeon), summing to 72 s.", "r²SCAN single point with band energies (9 atoms, 180 k-points, bands at 172 k-points): 13 s on 16 vCPUs (AMD EPYC).", "r²SCAN single point with band energies (9 atoms, 180 k-points, bands at 4 k-points): 25 s on 4 vCPUs (Intel Xeon).", "r²SCAN+SOC single point with band energies (9 atoms, 120 k-points, with a search for the band edges over many further k-points): 70 s on 16 vCPUs (Intel Xeon).", "Together these used 29 vCPU-minutes."]}}